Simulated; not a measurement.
{"formula": "Cu2MgSiS4", "space_group": "Pmn2_1", "property": "point defect", "of": {"defect": "Mg vacancy"}, "method": {"name": "HSE06 supercell at one k-point, with the atoms held where r²SCAN left them after a search in PBEsol, and corrected for its size", "program": "VASP 6.6.1, with our DFT code for the band gap and the permittivities, and pydefect 0.10.1 for the correction", "known_error": "This sort of defect wasn't checked systematically, but donors' levels deeper than 0.1 eV were 0.3 eV from measured ones on average, and anion vacancies' 0.5 eV."}, "notes": ["Charges from +2 to −2 were calculated, in a supercell of 64 atoms whose images lie 11.7 Å apart. There, at one mean-value k-point, away from Γ, VASP relaxed 26 defect structures with PBEsol, and then, with r²SCAN, the best at each charge that the defect held. A relaxation stops, often at its first step in the second functional, once it is predicted to gain under 4 meV more in the first or 8 meV in the second, and that gain is counted. One that runs out of steps may have up to 50 meV left. The size correction (after Kumagai and Oba) uses a static permittivity of 7.8 to 8.3 by axis.", "At a charge of 0 or above, the vacancy's holes can bond the anions around it in many ways. So further starting structures brought those anions together, or moved one towards the empty site. The most promising new structures, if any, were also relaxed in r²SCAN, and count where it finds them clearly lower. A still lower one isn't ruled out.", "Each charge's spin was chosen at a k-point that splits degenerate levels, and in PBEsol unless another came close there, so a higher one may be the true one.", "The remaining notes are on the crystal's structure and ground state.", "r²SCAN puts Cu's and Ag's filled d levels too high, so such a compound's gap is typically 0.6 to 1.1 eV too narrow, and can close."], "caution": "Some of these results are doubtful; see the notes after them.", "values": {"host_band_gap_eV": 3.06, "stable_charges": [0, -1, -2], "further_charges_may_be_stable": true, "transition_levels": [{"charges": "0/-1", "above_valence_band_eV": null, "below_conduction_band_eV": null}, {"charges": "-1/-2", "above_valence_band_eV": null, "below_conduction_band_eV": null}]}, "structure": {"cell": {"a": 7.543, "b": 6.406, "c": 6.17}, "sites": [["Cu", "4b", 0.2479, 0.1766, 0], ["Mg", "2a", 0, 0.3439, 0.4897], ["Si", "2a", 0, 0.678, 0.9919], ["S", "2a", 0, 0.3587, 0.889], ["S", "2a", 0, 0.6953, 0.3389], ["S", "4b", 0.2284, 0.8379, 0.8691]], "relaxed_in": "r²SCAN", "starting_structure": "a measured one from the Crystallography Open Database"}, "ground_state": {"method": "r²SCAN", "program": "our DFT code", "energy_above_hull_meV_per_atom": 2, "magnetic_order": "none"}, "notes_on_the_results": {"notes": ["VASP then ran HSE06 on three of the defect's structures and on the perfect cell, with the atoms held. Those are the states that were stable in r²SCAN or might become so, and the hybrid hasn't tested any other charge. The valence-band top is the perfect cell's highest level, moved by r²SCAN's step from its k-point to the true top, and the gap of 3.1 eV is HSE06's by our DFT code.", "A carrier is widely spread in the hybrid. In so small a cell its exchange with itself and the size correction then make its level too deep, so that isn't settled. In our tests such acceptors came out 0.15 to 0.35 eV deeper than measured.", "As the Fermi level rises through the gap, the defect's charge goes from 0 to −1, then −2. (0/−1) isn't settled, and came out 0.38 eV above the valence-band top and 2.68 eV below the conduction-band bottom. (−1/−2) isn't settled, and came out 0.68 eV above the valence-band top and 2.39 eV below the conduction-band bottom. No positive state was found to be stable in the gap.", "Counting from the valence-band top, the study from r²SCAN's energies, in the same gap, has (0/−1) at 0.15 eV; (−1/−2) at 0.51 eV.", "At a charge of −2, its 4 nearest S (at first 2.44 to 2.47 Å away) move about 0.1 Å inwards. At a charge of −1, with one unpaired electron and 30% of the atoms' spin on two Cu and one S, its 4 nearest S (at first 2.44 to 2.47 Å away) move about 0.1 Å inwards. At a charge of 0, with two unpaired electrons, its 4 nearest S (at first 2.44 to 2.47 Å away) move about 0.1 Å inwards.", "At a charge of 0 and −1 a carrier has a wide orbital, which in so small a cell gains up to 0.11 eV too much by exchange with itself, so it may be bound that much less.", "The study in r²SCAN has these doubts, which the hybrid hasn't tested. With the Fermi level at the conduction-band bottom, Cu on Mg's site and a distant vacancy of Cu together cost 0.7 eV less, so there this vacancy may turn into such a pair.", "In r²SCAN another spin lay about as low at a charge of 0. The hybrid wasn't run with that spin, so such a charge may be more stable than it seems here.", "HSE06 often makes so wide a gap too narrow, by a few tenths of an eV or, in the widest, by over 2 eV, so levels may lie further from one edge or both than is given, and one just inside the true gap may be missed."]}, "run_times": {"this_property": ["Our DFT code, r²SCAN single point (16 atoms, 36 k-points): 9 s on 4 vCPUs (AMD EPYC).", "Our DFT code, HSE06 single point with band energies (16 atoms, 36 k-points, bands at 3 k-points): 84 s on 16 vCPUs (AMD EPYC).", "Our DFT code, r²SCAN single point with band energies (16 atoms, 64 k-points, bands at 4 k-points): 11 s on 4 vCPUs (AMD EPYC).", "Our DFT code, r²SCAN DFPT Γ-point phonons, permittivity and Born charges with their ground state (16 atoms, 54 k-points, further k-points of its own for the field's response): 63 s on 16 vCPUs (AMD EPYC).", "pydefect, finite-size charge corrections, 21 runs: 2 to 3 s each on 4 vCPUs, summing to 47 s.", "Its runs, timed or not, include those on the perfect crystal, and the semilocal search for the defect's structures."]}}